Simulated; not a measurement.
{"formula": "RbAgFe2Br8", "space_group": "P-3", "property": "relaxed structure and formation energy", "method": {"name": "r²SCAN+U+rVV10 (U = 2.5 eV on Fe)", "program": "dft", "known_error": "On oxides and halides with a U in our tests, it missed measured formation enthalpies by 0.03 eV per atom and volumes by 2% on average. Its competing phases and elements may have used any of our builds. Put on one zero, their energies agreed within 0.13 meV per atom in nine of ten, but about one magnetic run in fifty ended in another state."}, "notes": ["A learned potential took the relaxation's first steps, and DFT finished it. No distortion of lower symmetry was looked for, except any that an order of spins or orbitals brings, so the crystal may be unstable against one.", "The hull is built from a list of measured and predicted phases of these elements, in the same method. Most of those were relaxed by a learned potential and then loosely by DFT, which in a few left the potential's cell as it was.", "The energies of the metals with a U, and of O₂, F₂ and Cl₂, each have a shift that is fitted to measured formation enthalpies.", "A label such as Br1 counts that element's sites, in the structure's order.", "The formation energy is relative to bcc Rb, fcc Ag, Fe's fitted energy and solid Br₂.", "Our list of phases has no other structure of this formula, so none was compared.", "Its gap is called direct or indirect in the zone of the magnetic cell, which is twice as large as the crystal's primitive cell and folds its bands.", "In our tests on five chlorides and bromides, the gap in r²SCAN with a U was up to 1.5 eV too narrow.", "r²SCAN+U+rVV10 can choose the wrong magnetic order, or give one to a crystal that really has none."], "structure": {"cell": {"a": 6.692, "c": 9.559}, "sites": [["Rb", "1a", 0, 0, 0], ["Ag", "1b", 0, 0, 0.5], ["Fe", "2d", "1/3", "2/3", 0.2506], ["Br", "2d", "1/3", "2/3", 0.0049], ["Br", "6g", -0.0065, 0.3327, 0.323]], "relaxed_in": "r²SCAN+U+rVV10 (U = 2.5 eV on Fe)", "before_relaxation": {"source": "a calculated one from the Alexandria database", "space_group": "P-3", "cell": {"a": 6.909, "c": 9.908}, "sites": [["Rb", "1a", 0, 0, 0], ["Ag", "1b", 0, 0, 0.5], ["Fe", "2d", "1/3", "2/3", 0.2511], ["Br", "2d", "1/3", "2/3", 0.0136], ["Br", "6g", 0.0116, 0.3354, 0.3233]]}}, "values": {"formation_energy_eV_per_atom": -0.859, "energy_above_hull_meV_per_atom": 9, "band_gap_eV": 1.62, "gap_is_direct": false, "least_direct_gap_eV": 1.63, "density_g_per_cm3": 4.23, "volume_Å3_per_atom": 30.89, "magnetic_order": "antiferromagnetic", "kind_of_order_is_decided_in_this_method": true, "net_moment_μB_per_formula_unit": 0.0, "dimensions_of_bonding": 3, "is_polar": false, "nearest_neighbours_Å": {"Fe–Br": 2.35, "Ag–Br": 2.81, "Rb–Br": 3.82}, "neighbours": {"Rb": "12 Br (6 at 3.82 and 6 at 3.86 Å) [RbBr₁₂ cuboctahedron]", "Ag": "6 Br at 2.81 Å [AgBr₆ octahedron]", "Fe": "4 Br (1 at 2.35 and 3 at 2.36 Å) [FeBr₄ tetrahedron]", "Br1": "1 Fe at 2.35 Å and 3 Rb at 3.86 Å", "Br2": "1 Fe at 2.36 Å, 1 Ag at 2.81 Å (Fe–Br–Ag 122°) and 1 Rb at 3.82 Å"}, "lowest_mixture_of_other_formulas": [{"formula": "Rb3Fe2Br9", "space_group": "P6_3/mmc", "share_of_atoms": 0.389, "formation_energy_eV_per_atom": -1.287, "structure_is_by_analogy": true}, {"formula": "FeBr3", "space_group": "R-3", "share_of_atoms": 0.378, "formation_energy_eV_per_atom": -0.658, "structure_is_from": "the Materials Project"}, {"formula": "Ag5Br6", "space_group": "C2/m", "share_of_atoms": 0.183, "formation_energy_eV_per_atom": -0.418, "structure_is_from": "Alexandria"}, {"formula": "FeBr2", "space_group": "P-3m1", "share_of_atoms": 0.05, "formation_energy_eV_per_atom": -0.838, "structure_is_from": "the Materials Project"}], "energy_above_that_mixture_meV_per_atom": 9}, "notes_on_the_results": {"notes": ["Through its 6 Br, Ag shares corners with 6 Fe. Through its 4 Br, Fe shares corners with 3 Ag. That count leaves out Rb.", "Occupations of the d shells' natural orbitals, out of 1 for each spin, with U = 2.5 eV on Fe: Fe, majority 1.00 × 5 and minority 0.29, 0.27, 0.26, 0.13, 0.12."]}, "run_times": {"relaxation_and_ground_state": ["The learned potential PET-OMat, first guess at the structure, which DFT may not use (12 atoms): 11 s on 4 vCPUs (AMD EPYC).", "r²SCAN+U+rVV10 single point, 7 runs (spin-polarised): from 13 s (12 atoms, 18 k-points, light settings) to 34 s (24 atoms, 9 k-points, light settings) on 4 vCPUs (Intel Xeon), summing to 2.6 min.", "r²SCAN+U+rVV10 single point, 7 runs (spin-polarised): from 9 s (24 atoms, 16 k-points, light settings) to 69 s (24 atoms, 72 k-points) on 16 vCPUs, summing to 2.5 min.", "r²SCAN+U+rVV10 relaxation (12 atoms, 24 k-points, spin-polarised, 7 steps): 19 s on 16 vCPUs (Intel Xeon).", "r²SCAN+U+rVV10 single point (12 atoms, 18 k-points, light settings): 27 s on 4 vCPUs (Intel Xeon).", "r²SCAN+U+rVV10 single point with band energies, 3 runs (24 atoms, 72 k-points, spin-polarised): from 83 s (bands at 15 k-points) to 2.3 min (bands at 83 k-points) on 16 vCPUs (Intel Xeon), summing to 5.1 min.", "Together these used 2.3 vCPU-hours."]}}